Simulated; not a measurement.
{"formula": "Ir5PtAl6", "space_group": "Cmmm", "property": "relaxed structure and formation energy", "method": {"name": "r²SCAN", "program": "our DFT code", "known_error": "On alloys and other crystals with few anions or none in our tests, it missed measured formation enthalpies by 0.05 eV per atom and volumes by 1.5% on average. Its competing phases and elements may have used any of our builds. Put on one zero, their energies agreed within 0.13 meV per atom in nine of ten, but about one magnetic run in fifty ended in another state."}, "notes": ["A learned potential took the relaxation's first steps, and DFT finished it. No distortion of lower symmetry was looked for, except any that an order of spins or orbitals brings, so the crystal may be unstable against one.", "The values with spin–orbit coupling rest on a further run, with no atom moved. All the others leave it out. In our tests on six compounds, our DFT code and VASP differed by 0.01 eV per atom on average in the coupling's effect on the formation energy.", "The hull is built from a list of measured and predicted phases of these elements, in the same method. Most of those were relaxed by a learned potential and then loosely by DFT, which in a few left the potential's cell as it was.", "In our tests the cohesive energies of 22 transition metals missed by 0.4 eV per atom on average, and a compound carries its elements' errors in proportion.", "The states at the Fermi level are averaged over about 0.1 eV.", "A label such as Ir1 counts that element's sites, in the structure's order.", "The formation energy is relative to fcc Ir, fcc Pt and fcc Al.", "Our list of phases has no other structure of this formula, so none was compared."], "values": {"formation_energy_eV_per_atom": -1.009, "energy_above_hull_meV_per_atom": 40, "cohesive_energy_eV_per_atom": 6.25, "band_gap_eV": 0.0, "states_at_fermi_level_per_eV_per_atom": 0.23, "unenhanced_sommerfeld_coefficient_mJ_per_K2_per_mol_of_atoms": 0.54, "density_g_per_cm3": 13.4, "volume_Å3_per_atom": 13.61, "magnetic_order": "none", "formation_energy_with_spin_orbit_eV_per_atom": -0.979, "band_gap_with_spin_orbit_eV": 0.0, "states_at_fermi_level_with_spin_orbit_per_eV_per_atom": 0.23, "dimensions_of_bonding": 3, "is_polar": false, "nearest_neighbours_Å": {"Ir–Al": 2.58, "Pt–Al": 2.63}, "neighbours": {"Ir1": "8 Al (4 at 2.59 and 4 at 2.61 Å) and 4 Ir at 2.91 Å", "Ir2": "8 Al (2 at 2.58, 2 at 2.59 and 4 at 2.60 Å) and 4 Ir (2 at 2.91 and 2 at 2.93 Å)", "Ir3": "8 Al at 2.62 Å, 2 Pt at 2.91 Å and 2 Ir at 2.93 Å", "Pt": "8 Al (4 at 2.63 and 4 at 2.64 Å) and 4 Ir at 2.91 Å", "Al1": "6 Ir (2 at 2.58, 2 at 2.59 and 2 at 2.62 Å), 2 Pt at 2.63 Å and 4 Al at 2.93 Å", "Al2": "7 Ir at 2.59 to 2.62 Å, 1 Pt at 2.64 Å and 4 Al (2 at 2.89 and 2 at 2.93 Å)"}, "lowest_mixture_of_other_formulas": [{"formula": "IrAl", "space_group": "Pm-3m", "share_of_atoms": 0.833, "formation_energy_eV_per_atom": -1.037, "structure_is_from": "the Materials Project"}, {"formula": "PtAl", "space_group": "P2_13", "share_of_atoms": 0.167, "formation_energy_eV_per_atom": -1.11, "structure_is_from": "the Materials Project"}], "energy_above_that_mixture_meV_per_atom": 40}, "structure": {"cell": {"a": 4.128, "b": 12.384, "c": 6.391}, "sites": [["Ir", "2a", 0, 0, 0], ["Ir", "4i", 0, 0.3339, 0], ["Ir", "4j", 0, 0.3341, 0.5], ["Pt", "2d", 0, 0, 0.5], ["Al", "4l", 0, 0.5, 0.2444], ["Al", "8n", 0, 0.1681, 0.2467]], "relaxed_in": "r²SCAN", "before_relaxation": {"source": "a calculated one from the Alexandria database", "space_group": "Cmmm", "cell": {"a": 4.328, "b": 12.99, "c": 5.942}, "sites": [["Ir", "2a", 0, 0, 0], ["Ir", "4i", 0, 0.3343, 0], ["Ir", "4j", 0, 0.3335, 0.5], ["Pt", "2d", 0, 0, 0.5], ["Al", "4l", 0, 0.5, 0.2492], ["Al", "8n", 0, 0.1682, 0.2498]]}}, "notes_on_the_results": {"notes": ["No lower state came from starting with parallel spins."]}, "run_times": {"relaxation_and_ground_state": ["The learned potential PET-MAD, first guess at the structure, which DFT may not use (12 atoms): 14 s on 4 vCPUs (AMD EPYC).", "Our DFT code, r²SCAN single point, 5 runs (12 atoms): from 12 s (192 k-points, light settings) to 26 s (540 k-points) on 4 vCPUs (AMD EPYC), summing to 1.7 min.", "Our DFT code, r²SCAN relaxation (12 atoms, 216 k-points, 8 steps): 13 s on 16 vCPUs (AMD EPYC).", "Our DFT code, r²SCAN single point with band energies (12 atoms, 300 k-points, bands at 220 k-points): 13 s on 16 vCPUs (AMD EPYC).", "Our DFT code, r²SCAN single point with density of states (12 atoms, 144 k-points, 1,152-point k-mesh for the density of states): 10 s on 16 vCPUs (AMD EPYC).", "Our DFT code, r²SCAN+SOC single point with density of states (12 atoms, 144 k-points, 1,152-point k-mesh for the density of states): 32 s on 16 vCPUs (AMD EPYC).", "Together these used 26 vCPU-minutes."]}}